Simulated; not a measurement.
{"formula": "La2Ni15In2", "space_group": "R-3m", "property": "relaxed structure and formation energy", "method": {"name": "r²SCAN", "program": "dft", "known_error": "On magnetic metals in our tests, it missed measured formation enthalpies by 0.08 eV per atom and volumes by 2% on average. Its competing phases and elements may have used any of our builds. Put on one zero, their energies agreed within 0.13 meV per atom in nine of ten, but about one magnetic run in fifty ended in another state."}, "notes": ["A learned potential took the relaxation's first steps, and DFT finished it. No distortion of lower symmetry was looked for, except any that an order of spins or orbitals brings, so the crystal may be unstable against one.", "The hull is built from a list of measured and predicted phases of these elements, in the same method. Most of those were relaxed by a learned potential and then loosely by DFT, which in a few left the potential's cell as it was.", "In our tests the cohesive energies of 22 transition metals missed by 0.4 eV per atom on average, and a compound carries its elements' errors in proportion.", "The states at the Fermi level are averaged over about 0.1 eV.", "A label such as Ni1 counts that element's sites, in the structure's order.", "The formation energy is relative to double hcp La, ferromagnetic fcc Ni and tetragonal In.", "Our list of phases has no other structure of this formula, so none was compared.", "r²SCAN can give a metal moments that are too large, or that the real one lacks, and can choose the wrong order."], "values": {"formation_energy_eV_per_atom": -0.114, "energy_above_hull_meV_per_atom": 83, "cohesive_energy_eV_per_atom": 4.45, "band_gap_eV": 0.0, "states_at_fermi_level_per_eV_per_atom": 0.83, "unenhanced_sommerfeld_coefficient_mJ_per_K2_per_mol_of_atoms": 1.95, "density_g_per_cm3": 8.86, "volume_Å3_per_atom": 13.7, "magnetic_order": "ferromagnetic", "kind_of_order_is_decided_in_this_method": true, "net_moment_μB_per_formula_unit": 6.05, "dimensions_of_bonding": 3, "is_polar": false, "nearest_neighbours_Å": {"Ni–Ni": 2.44, "Ni–In": 2.57, "La–Ni": 2.96}, "neighbours": {"La": "18 Ni at 2.96 to 3.40 Å, 1 In at 3.10 Å and 1 La at 3.58 Å", "Ni1": "8 Ni (4 at 2.44 and 4 at 2.46 Å), 2 In at 2.57 Å and 2 La at 3.40 Å [icosahedron]", "Ni2": "8 Ni at 2.44 to 2.59 Å, 2 In at 2.86 Å and 2 La at 3.01 Å", "Ni3": "8 Ni at 2.46 to 2.59 Å, 1 In at 2.61 Å and 3 La (1 at 2.96, 1 at 3.12 and 1 at 3.32 Å) [distorted icosahedron]", "In": "12 Ni (3 at 2.57, 3 at 2.61 and 6 at 2.86 Å), 1 In at 2.66 Å and 1 La at 3.10 Å"}, "lowest_mixture_of_other_formulas": [{"formula": "LaNi9In2", "space_group": "P4/mbm", "share_of_atoms": 0.632, "formation_energy_eV_per_atom": -0.195, "structure_is_from": "the Materials Project"}, {"formula": "LaNi5", "space_group": "P6/mmm", "share_of_atoms": 0.316, "formation_energy_eV_per_atom": -0.235, "structure_is_from": "the Materials Project"}, {"formula": "Ni", "share_of_atoms": 0.053}], "energy_above_that_mixture_meV_per_atom": 83}, "structure": {"cell": {"a": 8.512, "c": 12.441}, "sites": [["La", "6c", 0, 0, 0.356], ["Ni", "9d", 0.5, 0, 0.5], ["Ni", "18f", 0.2977, 0, 0], ["Ni", "18h", 0.1663, 0.8337, 0.4893], ["In", "6c", 0, 0, 0.107]], "relaxed_in": "r²SCAN", "before_relaxation": {"source": "a calculated one from the Alexandria database", "space_group": "R-3m", "cell": {"a": 8.566, "c": 12.6}, "sites": [["La", "6c", 0, 0, 0.3547], ["Ni", "9d", 0.5, 0, 0.5], ["Ni", "18f", 0.299, 0, 0], ["Ni", "18h", 0.1659, 0.8341, 0.4883], ["In", "6c", 0, 0, 0.1065]]}}, "run_times": {"relaxation_and_ground_state": ["The learned potential PET-OMat, first guess at the structure, which DFT may not use (19 atoms): 7 s on 4 vCPUs (Intel Xeon).", "r²SCAN single point, 2 runs (19 atoms): 10 s (175 k-points, light settings) and 14 s (50 k-points, spin-polarised) on 4 vCPUs (AMD EPYC).", "r²SCAN single point, 14 runs (spin-polarised): from 7 s (19 atoms, 196 k-points, light settings) to 2.2 min (38 atoms, 98 k-points, light settings) on 16 vCPUs, summing to 8.5 min.", "r²SCAN relaxation, 6 runs (spin-polarised): from 42 s (19 atoms, 175 k-points, 5 steps) to 10 min (38 atoms, 96 k-points, 5 steps) on 16 vCPUs, summing to 22 min.", "r²SCAN single point with band energies (19 atoms, 400 k-points, bands at 98 k-points, spin-polarised): 82 s on 16 vCPUs (Intel Xeon).", "Together these used 8.5 vCPU-hours."]}}